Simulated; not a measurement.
{"formula": "TmNiGa4", "space_group": "Cmcm", "property": "surface energy and work function", "of": {"face": "(1 0 0)", "termination": "TmNiGa4, with TmNiGa4 at 2.01 Å beneath it as cut"}, "method": {"name": "r²SCAN on a slab", "program": "our DFT code", "known_error": "In our r²SCAN tests, work functions were 0.2 eV too low on average and up to 0.7 (37 faces of 16 crystals), and five elements' mean surface energies within 21% of measurement; compounds' are untested."}, "notes": ["The slab has no spin, so any moment that Ni would take up at the face is left out.", "The surface stress is rough: in our test on one face of a metal, it went from 0.8 to 1.9 N/m with the mesh and the thickness.", "The cut breaks 20.4 Ga–Ga (2.79 to 2.95 Å), 16.3 Tm–Ga (2.97 to 3.16 Å), 8.2 Ni–Ga (2.47 Å) and 4.1 Tm–Ni (3.06 Å) bonds per nm², for the two new faces together.", "The slab is bare and stoichiometric. A learned potential (PET-OMat) chose its cut and starting positions, from which r²SCAN relaxed it. A reconstruction may have been missed, and no other thickness was tried.", "The remaining notes are on the crystal's structure and ground state.", "Tm is calculated as trivalent, with its 4f electrons held in the core, so their moment and levels are left out. Its PAW file is pslibrary's, regenerated with an added f projector that was set by agreement with VASP."], "structure": {"cell": {"a": 4.026, "b": 14.965, "c": 6.541}, "sites": [["Tm", "4c", 0, 0.3788, 0.25], ["Ni", "4c", 0, 0.7248, 0.25], ["Ga", "4a", 0, 0, 0], ["Ga", "4c", 0, 0.5695, 0.25], ["Ga", "8f", 0, 0.1848, 0.0516]], "relaxed_in": "r²SCAN", "starting_structure": "a calculated one from the Materials Project", "slab": {"atoms": 72, "thickness_A": 12.1, "surface_cell": {"a": 6.54, "b": 14.97, "gamma": 90.0}}}, "values": {"surface_energy_J_per_m2": 1.23, "work_function_eV": 4.3, "tensile_surface_stress_averaged_over_directions_N_per_m": 2.5, "outer_atoms_move_out_from_slab_middle_A": {"Tm": -0.06, "Ni": -0.08, "Ga": {"least": -0.07, "greatest": 0.19}}}, "ground_state": {"method": "r²SCAN", "program": "our DFT code", "energy_above_hull_meV_per_atom": 0, "magnetic_order_without_4f_moments": "none"}, "run_times": {"this_property": ["The learned potential PET-OMat, first guess at the structure, which DFT may not use (12 atoms): 11 s on 4 vCPUs (AMD EPYC).", "The learned potential PET-OMat, screening and relaxations of candidate slabs, 3 runs (at most 112 atoms): from 25 s (1 face) to 6.2 min (14 faces) on 16 vCPUs (AMD EPYC), summing to 7.8 min.", "Our DFT code, r²SCAN relaxation in a fixed cell, 4 runs (cell with vacuum): from 38 s (24 atoms, 54 k-points, 5 steps) to 2.3 min (60 atoms, 20 k-points, 5 steps) on 16 vCPUs (AMD EPYC), summing to 5.1 min.", "Our DFT code, r²SCAN single point, 8 runs: from 32 s (12 atoms, 1,134 k-points) to 4.0 min (12 atoms, 1,188 k-points) on 16 vCPUs, summing to 11 min.", "Together these used 6.4 vCPU-hours.", "These runs were for 4 cuts of its faces together."]}}